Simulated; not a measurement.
{"formula": "Mn2CoPd", "space_group": "P4/mmm", "property": "Bader charges", "method": {"name": "r²SCAN, with Bader's analysis of the density", "program": "our DFT code", "known_error": "In our tests on over 100 crystals, our DFT code's and VASP's mean charges of an element differed by 0.01 e in the median, and by about 0.3 e at most, in perchlorates, where our DFT code's match a calculation with all the electrons."}, "notes": ["A Bader charge is not an oxidation state: in a salt it's usually smaller, and in an alloy it also counts how the atoms share the space.", "Our own script averages the atoms' charges, and gives any maximum of the density on a bond between two like atoms of a non-metal or metalloid to those atoms.", "Electrons between the atoms, as in an electride, count as an atom's unless the density has a maximum there.", "The remaining notes are on the crystal's structure and ground state.", "r²SCAN puts the magnetic metals Cr, Fe and Co too low in energy beside many of their compounds, so one that has been made can seem unstable, most of all where that element is among its competing phases.", "r²SCAN can give a metal moments that are too large, or that the real one lacks, and can choose the wrong order.", "r²SCAN's large moments on Mn made several metals' volumes over 5% too large in our tests."], "structure": {"cell": {"a": 2.957, "c": 6.12}, "sites": [["Mn", "2g", 0, 0, 0.2261], ["Co", "1c", 0.5, 0.5, 0], ["Pd", "1d", 0.5, 0.5, 0.5]], "relaxed_in": "r²SCAN", "starting_structure": "a calculated one from the Alexandria database"}, "values": {"mean_charges_e": {"Mn": 0.63, "Co": -0.48, "Pd": -0.77}, "mean_basin_volumes_Å3": {"Mn": 11.2, "Co": 13.3, "Pd": 17.9}}, "ground_state": {"method": "r²SCAN", "program": "our DFT code", "energy_above_hull_meV_per_atom": 61, "magnetic_order": "ferromagnetic"}, "run_times": {"this_property": ["Our DFT code, r²SCAN single point with Bader charges (4 atoms, 3,872 k-points, spin-polarised): 83 s on 4 vCPUs (AMD EPYC)."]}}